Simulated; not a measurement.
{"formula": "TaNb3Mn8", "space_group": "P1", "property": "relaxed structure and formation energy", "method": {"name": "r²SCAN", "program": "dft", "known_error": "On magnetic metals in our tests, it missed measured formation enthalpies by 0.08 eV per atom and volumes by 2% on average. Its competing phases and elements may have used any of our builds. Put on one zero, their energies agreed within 0.13 meV per atom in nine of ten, but about one magnetic run in fifty ended in another state."}, "notes": ["A learned potential took the relaxation's first steps, and DFT finished it. No distortion of lower symmetry was looked for, except any that an order of spins or orbitals brings, so the crystal may be unstable against one.", "In our tests the cohesive energies of 22 transition metals missed by 0.4 eV per atom on average, and a compound carries its elements' errors in proportion.", "The states at the Fermi level are averaged over about 0.1 eV.", "A label such as Nb1 counts that element's sites, in the structure's order.", "The formation energy is relative to bcc Ta, bcc Nb and antiferromagnetic δ-Mn (lower in r²SCAN than its usual form).", "r²SCAN can give a metal moments that are too large, or that the real one lacks, and can choose the wrong order."], "caution": "Some of these results are doubtful; see the notes after them.", "values": {"formation_energy_eV_per_atom": -0.037, "energy_above_hull_meV_per_atom": 28, "cohesive_energy_eV_per_atom": 4.46, "band_gap_eV": 0.0, "states_at_fermi_level_per_eV_per_atom": 0.79, "unenhanced_sommerfeld_coefficient_mJ_per_K2_per_mol_of_atoms": 1.86, "density_g_per_cm3": 8.56, "volume_Å3_per_atom": 14.54, "magnetic_order": "ferrimagnetic", "kind_of_order_is_decided_in_this_method": false, "net_moment_μB_per_formula_unit": 0.49, "formation_energy_with_spin_orbit_eV_per_atom": -0.039, "band_gap_with_spin_orbit_eV": 0.0, "states_at_fermi_level_with_spin_orbit_per_eV_per_atom": 0.8, "dimensions_of_bonding": 3, "is_polar": true, "nearest_neighbours_Å": {"Mn–Mn": 2.4, "Nb–Mn": 2.81, "Ta–Mn": 2.82}, "neighbours": {"Ta": "12 Mn at 2.82 to 3.00 Å and 4 Nb (1 at 2.97, 2 at 3.07 and 1 at 3.08 Å)", "Nb1": "12 Mn at 2.82 to 3.00 Å, 1 Ta at 2.97 Å and 3 Nb (2 at 3.07 and 1 at 3.08 Å)", "Nb2": "12 Mn at 2.82 to 3.01 Å and 4 Nb (1 at 2.98, 2 at 3.07 and 1 at 3.08 Å)", "Nb3": "12 Mn at 2.81 to 3.00 Å, 1 Nb at 2.98 Å and 3 Ta (2 at 3.07 and 1 at 3.08 Å)", "Mn1": "6 Mn (2 at 2.40, 2 at 2.60 and 2 at 2.61 Å), 1 Ta at 2.82 Å and 5 Nb (1 at 2.82, 2 at 2.91 and 2 at 2.93 Å) [icosahedron]", "Mn2 and Mn7": "6 Mn at 2.40 to 2.61 Å, 5 Nb at 2.82 to 3.01 Å and 1 Ta at 2.93 to 2.94 Å [icosahedron]", "Mn3": "6 Mn at 2.45 to 2.60 Å, 3 Nb (1 at 2.92, 1 at 2.94 and 1 at 2.95 Å) and 3 Ta (1 at 2.93, 1 at 2.94 and 1 at 2.95 Å) [icosahedron]", "Mn4": "6 Mn (3 at 2.46, 1 at 2.47 and 2 at 2.61 Å) and 6 Nb (2 at 2.93 and 4 at 2.94 Å) [icosahedron]", "Mn5 and Mn6": "6 Mn at 2.40 to 2.61 Å, 2 Ta at 2.82 to 3.00 Å and 4 Nb at 2.82 to 3.00 Å [icosahedron]", "Mn8": "6 Mn at 2.40 to 2.61 Å, 4 Nb at 2.81 to 2.93 Å and 2 Ta at 2.90 and 2.93 Å [icosahedron]"}, "lowest_mixture_of_other_formulas": [{"formula": "NbMn2", "space_group": "P6_3/mmc", "share_of_atoms": 0.75, "formation_energy_eV_per_atom": -0.055, "structure_is_from": "the Materials Project"}, {"formula": "TaMn2", "space_group": "P6_3/mmc", "share_of_atoms": 0.25, "formation_energy_eV_per_atom": -0.095, "structure_is_from": "the Materials Project"}], "energy_above_that_mixture_meV_per_atom": 28}, "structure": {"cell": {"a": 5.002, "b": 5.005, "c": 8.041, "alpha": 89.98, "beta": 89.96, "gamma": 60.05}, "sites": [["Ta", "1a", 0, 0, 0], ["Nb", "1a", 0.0006, 0.0004, 0.6308], ["Nb", "1a", 0.6673, 0.6672, 0.5003], ["Nb", "1a", 0.6675, 0.6668, 0.1298], ["Mn", "1a", 0.1453, 0.1396, 0.3149], ["Mn", "1a", 0.1504, 0.6574, 0.3147], ["Mn", "1a", 0.3312, 0.3339, 0.065], ["Mn", "1a", 0.3335, 0.3339, 0.5651], ["Mn", "1a", 0.4743, 0.0099, 0.8159], ["Mn", "1a", 0.48, 0.5128, 0.8165], ["Mn", "1a", 0.6592, 0.1544, 0.314], ["Mn", "1a", 0.952, 0.5271, 0.8158]], "relaxed_in": "r²SCAN", "before_relaxation": {"source": "a calculated one from the Open Quantum Materials Database", "space_group": "P3m1", "cell": {"a": 4.797, "c": 7.874}, "sites": [["Ta", "1a", 0, 0, 0], ["Nb", "1a", 0, 0, 0.3736], ["Nb", "1b", "1/3", "2/3", 0.4994], ["Nb", "1b", "1/3", "2/3", 0.8757], ["Mn", "1c", "2/3", "1/3", 0.4408], ["Mn", "1c", "2/3", "1/3", 0.9367], ["Mn", "3d", 0.4957, 0.5043, 0.1873], ["Mn", "3d", 0.8388, 0.1612, 0.688]]}}, "notes_on_the_results": {"notes": ["The values with spin–orbit coupling rest on a further run, with no atom moved and the spins started along c. All the others leave it out. The coupling's change in the states at the Fermi level is only rough, above all near a band's edge, since its tetrahedra aren't corrected for the bands' curvature.", "The hull is built from a list of measured and predicted phases of these elements, in the same method. Most of those were relaxed by a learned potential and then loosely by DFT, which in a few left the potential's cell as it was. Where a further search of such a phase's structure and magnetic order ended lower and lowers the hull, that result counts.", "The crystal's relaxation began in space group P3m1 with 12 atoms in the primitive cell, and didn't keep that symmetry.", "Another structure of this formula, one from OQMD in space group P3m1, lies 7 meV per atom above the crystal.", "The magnetic order is undecided, since the runs disagree on how the lowest states rank.", "Against the structure on which the magnetic orders were first compared, the lowest one's relaxation strains the crystal by up to 2.0% and shifts atoms by up to 0.14 Å."]}, "run_times": {"relaxation_and_ground_state": ["The learned potential PET-OMat, first guess at the structure, which DFT may not use (12 atoms): 10 s on 4 vCPUs (Intel Xeon).", "r²SCAN single point, 2 runs (12 atoms, spin-polarised): 44 s (75 k-points) and 89 s (288 k-points, light settings) on 4 vCPUs (AMD EPYC).", "r²SCAN relaxation, with its SCF unconverged (12 atoms, 288 k-points, spin-polarised, 3 steps): 5.1 min on 16 vCPUs (AMD EPYC).", "r²SCAN relaxation (12 atoms, 288 k-points, spin-polarised, 12 steps): 17 min on 16 vCPUs (AMD EPYC).", "r²SCAN single point, 14 runs (12 atoms, light settings): from 15 s (320 k-points) to 54 s (320 k-points, spin-polarised) on 4 vCPUs (AMD EPYC), summing to 8.3 min.", "r²SCAN single point, 51 runs (spin-polarised): from 16 s (12 atoms, 384 k-points, light settings) to 2.2 min (12 atoms, 700 k-points) on 16 vCPUs, summing to 28 min.", "r²SCAN relaxation, 5 runs (spin-polarised): from 54 s to 1.9 min (both of those: 12 atoms, 288 k-points, 7 steps) on 16 vCPUs (AMD EPYC), summing to 5.8 min.", "r²SCAN single point with band energies, 2 runs (12 atoms, 700 k-points, bands at 346 k-points, spin-polarised): 2.4 to 2.5 min each on 16 vCPUs (AMD EPYC).", "r²SCAN single point with density of states (12 atoms, 108 k-points, 864-point k-mesh for the density of states, spin-polarised): 46 s on 16 vCPUs (AMD EPYC).", "r²SCAN+SOC single point with density of states (12 atoms, 108 k-points, 864-point k-mesh for the density of states): 4.2 min on 16 vCPUs (AMD EPYC).", "Together these used 18 vCPU-hours."]}}